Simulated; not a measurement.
{"formula": "BaLaIrO6", "space_group": "P312", "property": "relaxed structure and formation energy", "method": {"name": "r²SCAN", "program": "Our DFT code, and our DFT code for spin–orbit coupling, in r²SCAN's locally collinear form", "known_error": "On oxides and halides in our tests, it missed measured formation enthalpies by 0.07 eV per atom and volumes by 1% on average. Its competing phases and elements may have used any of our builds. Put on one zero, their energies agreed within 0.13 meV per atom in nine of ten, but about one magnetic run in fifty ended in another state."}, "notes": ["A learned potential took the relaxation's first steps, and DFT finished it. No distortion of lower symmetry was looked for, except any that an order of spins or orbitals brings, so the crystal may be unstable against one.", "The values with spin–orbit coupling rest on a further run, with no atom moved and the spins started along c. All the others leave it out. In our tests on six compounds, our DFT code and VASP differed by 0.01 eV per atom on average in the coupling's effect on the formation energy.", "The hull is built from a list of measured and predicted phases of these elements, in the same method. Most of those were relaxed by a learned potential and then loosely by DFT, which in a few left the potential's cell as it was.", "In our tests the cohesive energies of 22 transition metals missed by 0.4 eV per atom on average, and a compound carries its elements' errors in proportion.", "The states at the Fermi level are averaged over about 0.1 eV.", "The formation energy is relative to bcc Ba, double hcp La, fcc Ir and O₂ molecules.", "Our list of phases has no other structure of this formula, so none was compared.", "Without a U, r²SCAN can turn an insulating oxide or halide with moments into a metal.", "The magnetic orders were compared without spin–orbit coupling, which is strong on Ir, and can change which is lowest.", "r²SCAN can give a metal moments that are too large, or that the real one lacks, and can choose the wrong order."], "caution": "Some of these results are doubtful; see the notes after them.", "structure": {"cell": {"a": 5.789, "c": 5.401}, "sites": [["Ba", "1a", 0, 0, 0], ["La", "1d", "1/3", "2/3", 0.5], ["Ir", "1f", "2/3", "1/3", 0.5], ["O", "6l", 0.3999, 0.06, 0.7007]], "relaxed_in": "r²SCAN", "before_relaxation": {"source": "a calculated one from the Alexandria database", "space_group": "P312", "cell": {"a": 5.82, "c": 5.523}, "sites": [["Ba", "1a", 0, 0, 0], ["La", "1d", "1/3", "2/3", 0.5], ["Ir", "1f", "2/3", "1/3", 0.5], ["O", "6l", 0.3979, 0.0564, 0.6989]]}}, "values": {"formation_energy_eV_per_atom": -2.009, "energy_above_hull_meV_per_atom": 157, "cohesive_energy_eV_per_atom": 5.36, "band_gap_eV": 0.0, "states_at_fermi_level_per_eV_per_atom": 0.59, "unenhanced_sommerfeld_coefficient_mJ_per_K2_per_mol_of_atoms": 1.39, "density_g_per_cm3": 5.98, "volume_Å3_per_atom": 17.41, "magnetic_order": "ferromagnetic", "kind_of_order_is_decided_in_this_method": true, "net_moment_μB_per_formula_unit": 2.0, "formation_energy_with_spin_orbit_eV_per_atom": -2.021, "band_gap_with_spin_orbit_eV": 0.0, "states_at_fermi_level_with_spin_orbit_per_eV_per_atom": 0.66, "dimensions_of_bonding": 3, "is_polar": false, "nearest_neighbours_Å": {"Ir–O": 1.9, "La–O": 2.37, "Ba–O": 2.7}, "neighbours": {"Ba": "6 O at 2.70 Å [BaO₆ octahedron, angles 84 to 102°]", "La": "6 O at 2.37 Å", "Ir": "6 O at 1.90 Å [IrO₆ octahedron]", "O": "1 Ir at 1.90 Å, 1 La at 2.37 Å and 1 Ba at 2.70 Å"}, "shortest_distances_of_other_pairs_Å": {"La–Ir": 3.34}, "lowest_mixture_of_other_formulas": [{"formula": "Ba3Ir2O9", "space_group": "R-3c", "share_of_atoms": 0.518, "formation_energy_eV_per_atom": -1.912, "structure_is_from": "Alexandria"}, {"formula": "La2IrO6", "space_group": "P2_1/c", "share_of_atoms": 0.333, "formation_energy_eV_per_atom": -2.475, "structure_is_from": "Alexandria"}, {"formula": "La2O2(O2)", "space_group": "C2/m", "share_of_atoms": 0.111, "formation_energy_eV_per_atom": -3.141, "structure_is_by_analogy": true}, {"formula": "O2", "space_group": "C2/m", "share_of_atoms": 0.037, "formation_energy_eV_per_atom": -0.028, "structure_is_from": "the Materials Project"}], "energy_above_that_mixture_meV_per_atom": 157}, "notes_on_the_results": {"notes": ["Through its 6 O, Ba shares corners with 6 La and 6 Ir. Through its 6 O, La shares edges with 3 Ir, and corners with 6 Ba. Through its 6 O, Ir shares edges with 3 La, and corners with 6 Ba.", "The Ir ions lie on a symmetry axis and, by a rough count from the net moment, may have their d level partly filled. Uniform strains that split it led to no clearly lower state, but no run started from a Jahn–Teller distortion that alternates from ion to ion. So r²SCAN could have missed a gap that needs such a distortion, or an order of the orbitals or charges.", "With spin–orbit coupling, Ir's spin density can point many ways within each atom, and r²SCAN has no unique form for that. The run with it takes the locally collinear form, which follows the spin's direction at each point. The gap and Ir's spin can depend strongly on that choice, and on the code. The projected form, which is our DFT code's default and takes only the spin along one axis, tends to give narrower gaps, and the multicollinear form wider ones. None is known to be the most accurate. We haven't tested this form's energies or densities of states against another code."]}, "run_times": {"relaxation_and_ground_state": ["The learned potential PET-MAD, first guess at the structure, which DFT may not use (9 atoms): 10 s on 4 vCPUs (Intel Xeon).", "Our DFT code, r²SCAN single point, 7 runs (9 atoms): from 10 s (80 k-points, spin-polarised) to 22 s (150 k-points, spin-polarised, light settings) on 4 vCPUs (AMD EPYC), summing to 2.0 min.", "Our DFT code, r²SCAN single point, 8 runs (spin-polarised): from 9 s (18 atoms, 108 k-points, light settings) to 2.0 min (36 atoms, 192 k-points) on 16 vCPUs (AMD EPYC), summing to 4.8 min.", "Our DFT code, r²SCAN relaxation, 5 runs (spin-polarised): from 15 s (9 atoms, 7×7×7 k-mesh, 5 steps) to 6.8 min (36 atoms, 192 k-points, 7 steps) on 16 vCPUs (AMD EPYC), summing to 8.8 min.", "Our DFT code, r²SCAN single point with band energies, 2 runs (9 atoms, 768 k-points, spin-polarised): 17 s (bands at 3 k-points) and 26 s (bands at 176 k-points) on 16 vCPUs (AMD EPYC).", "Our DFT code, r²SCAN single point (9 atoms, 150 k-points, with the density of states on a finer mesh, spin-polarised): 2.9 min on 4 vCPUs (Intel Xeon).", "Our DFT code, r²SCAN+SOC single point (9 atoms, 150 k-points, with the density of states on a finer mesh): 6.5 min on 4 vCPUs (Intel Xeon).", "Together these used 4.6 vCPU-hours."]}}